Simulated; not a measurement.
{"formula": "LaCu3S3", "space_group": "P-31m", "property": "relaxed structure and formation energy", "method": {"name": "r²SCAN", "program": "dft", "known_error": "On compounds other than oxides and halides in our tests, it missed measured formation enthalpies by 0.06 eV per atom and volumes by 1.6% on average. Its competing phases and elements may have used any of our builds. Put on one zero, their energies agreed within 0.13 meV per atom in nine of ten, but about one magnetic run in fifty ended in another state."}, "notes": ["A learned potential took the relaxation's first steps, and DFT finished it. No distortion of lower symmetry was looked for, except any that an order of spins or orbitals brings, so the crystal may be unstable against one.", "The hull is built from a list of measured and predicted phases of these elements, in the same method. Most of those were relaxed by a learned potential and then loosely by DFT, which in a few left the potential's cell as it was.", "In our tests the cohesive energies of 22 transition metals missed by 0.4 eV per atom on average, and a compound carries its elements' errors in proportion.", "The formation energy is relative to double hcp La, fcc Cu and orthorhombic S₈.", "r²SCAN puts Cu's and Ag's filled d levels too high, so such a compound's gap is typically 0.6 to 1.1 eV too narrow, and can close."], "caution": "Some of these results are doubtful; see the notes after them.", "structure": {"cell": {"a": 6.75, "c": 6.672}, "sites": [["La", "2c", "1/3", "2/3", 0], ["Cu", "6k", 0.34, 0, 0.3729], ["S", "6k", 0.3296, 0, 0.7318]], "relaxed_in": "r²SCAN", "before_relaxation": {"source": "a guess, made by putting other elements into another crystal's structure, and relaxing or resizing it with learned potentials", "space_group": "P-31m", "cell": {"a": 6.801, "c": 6.622}, "sites": [["La", "2c", "1/3", "2/3", 0], ["Cu", "6k", 0.3389, 0, 0.3707], ["S", "6k", 0.3312, 0, 0.7326]]}}, "values": {"formation_energy_eV_per_atom": -1.032, "energy_above_hull_meV_per_atom": 38, "cohesive_energy_eV_per_atom": 4.53, "band_gap_eV": 1.43, "gap_is_direct": false, "least_direct_gap_eV": 1.67, "density_g_per_cm3": 5.37, "volume_Å3_per_atom": 18.8, "magnetic_order": "none", "dimensions_of_bonding": 3, "is_polar": false, "nearest_neighbours_Å": {"Cu–S": 2.34, "La–S": 2.88}, "neighbours": {"La": "6 S at 2.88 Å, 6 Cu at 3.34 Å and 3 La at 3.90 Å [LaS₆ octahedron, angles 86 to 95°]", "Cu": "4 S (1 at 2.34, 2 at 2.37 and 1 at 2.40 Å), 3 Cu (1 at 2.75 and 2 at 2.85 Å) and 2 La at 3.34 Å [CuS₄ tetrahedron, angles 106 to 113°]", "S": "4 Cu (1 at 2.34, 2 at 2.37 and 1 at 2.40 Å) and 2 La at 2.88 Å"}, "lowest_mixture_of_other_formulas": [{"formula": "LaCuS2", "space_group": "Pnma", "share_of_atoms": 0.571, "formation_energy_eV_per_atom": -1.706, "structure_is_from": "our own calculations"}, {"formula": "Cu3S2", "space_group": "P-42_1m", "share_of_atoms": 0.357, "formation_energy_eV_per_atom": -0.267, "structure_is_by_analogy": true}, {"formula": "Cu", "share_of_atoms": 0.071}], "energy_above_that_mixture_meV_per_atom": 38}, "notes_on_the_results": {"notes": ["Through its 6 S, La shares edges with 3 La and 6 Cu, and corners with 12 Cu. Through its 4 S, Cu shares edges with 2 La and 3 Cu, and corners with 4 La and 6 Cu (Cu–S–Cu 110 to 114°).", "Another structure of this formula, one built by analogy with a form of GdCu₃S₃, in space group R-3, is level with the crystal, and has nearly the same volume.", "The relaxed crystal is itself among the listed phases, one built by analogy with a form of ErCu₃S₃.", "No moments survive from a start with parallel spins.", "The band gap is indirect, from Γ to L. The least direct gap lies at Γ."]}, "run_times": {"relaxation_and_ground_state": ["The learned potential PET-MAD, first guess at the structure, which DFT may not use (14 atoms): 10 s on 4 vCPUs (Intel Xeon).", "r²SCAN single point, 2 runs (14 atoms): 15 s (4×4×4 k-mesh, spin-polarised) and 15 s (150 k-points) on 4 vCPUs (AMD EPYC).", "r²SCAN relaxation (14 atoms, 4×4×4 k-mesh, 5 steps): 15 s on 4 vCPUs (AMD EPYC).", "r²SCAN single point with band energies, 2 runs (14 atoms, 4×4×4 k-mesh): 12 s (bands at 9 k-points) and 15 s (bands at 35 k-points) on 4 vCPUs (AMD EPYC).", "Together these used 5.5 vCPU-minutes."]}}